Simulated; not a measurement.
{"formula": "Ba3RuO6", "space_group": "C2/m", "property": "a calculation that gave no result", "of": {"calculation": "the dielectric response"}, "method": {"name": "the dielectric response, for the crystal as relaxed in r²SCAN", "program": "dft"}, "notes": ["Perturbation theory here doesn't take r²SCAN with spin. So this calculation moves atoms for the vibrations and the Born charges, and takes the electronic permittivity from HSE06, or failing that from PBEsol. It also repeats the whole in PBEsol, for comparison. But where the gap on the k-mesh is under 0.3 eV, it first relaxes the crystal again, with a U or in PBEsol, and in PBEsol perturbation theory gives everything.", "The remaining notes are on the crystal's structure and ground state.", "Without a U, r²SCAN can turn an insulating oxide or halide with moments into a metal.", "r²SCAN can give a metal moments that are too large, or that the real one lacks, and can choose the wrong order."], "caution": "The crystal's structure or ground state is in some doubt; see the notes after the results.", "structure": {"cell": {"a": 10.41, "b": 6.052, "c": 6.326, "beta": 123.18}, "sites": [["Ba", "2a", 0, 0, 0], ["Ba", "4i", 0.2394, 0, 0.7228], ["Ru", "2d", 0, 0.5, 0.5], ["O", "4i", 0.2955, 0, 0.2082], ["O", "8j", 0.0558, 0.2746, 0.3478]], "relaxed_in": "r²SCAN", "starting_structure": "a calculated one from the Alexandria database"}, "ground_state": {"method": "r²SCAN", "program": "dft", "energy_above_hull_meV_per_atom": 59, "magnetic_order": "antiferromagnetic", "kind_of_order_is_decided_in_this_method": false}, "notes_on_the_results": {"notes": ["In r²SCAN the gap is under 0.3 eV, so the crystal was relaxed again in PBEsol+U, with a U of 3.5 eV on Ru. Its cell is then 2.4% smaller, and its gap on the k-mesh is 0.08 eV. This cell's response would need more memory than we allow.", "The remaining notes are on the crystal's structure and ground state.", "The magnetic order is undecided, since the lowest states are too close to rank with confidence.", "The ground state leaves out spin–orbit coupling, which is strong on Ru, and can change or remove the moments, and with them the order and any gap."]}, "run_times": {"this_calculation": ["PBEsol+U single point, 12 runs (20 atoms, spin-polarised): from 11 s (24 k-points, light settings) to 20 s (30 k-points) on 4 vCPUs (AMD EPYC), summing to 3.3 min.", "PBEsol+U single point, 2 runs (20 atoms, spin-polarised): 18 s (192 k-points) and 36 s (288 k-points) on 16 vCPUs (AMD EPYC).", "PBEsol+U search for the lowest filling of the orbitals, 2 runs (20 atoms, spin-polarised, light settings): 15 s (15 k-points) and 68 s (9 k-points) on 4 vCPUs (AMD EPYC).", "PBEsol+U relaxation (20 atoms, 64 k-points, spin-polarised, 5 steps): 19 s on 16 vCPUs (AMD EPYC).", "PBEsol+U single point with band energies, 3 runs (20 atoms, 288 k-points, spin-polarised): from 22 s (bands at 32 k-points) to 55 s (bands at 221 k-points) on 16 vCPUs (AMD EPYC), summing to 1.7 min.", "PBEsol+U DFPT Γ-point phonons, permittivity and Born charges with their ground state (20 atoms, 144 k-points, spin-polarised): 98 min on 32 vCPUs (AMD EPYC).", "PBEsol+U DFPT permittivity and Born charges with their ground state, out of memory (20 atoms, 500 k-points, spin-polarised): 3.4 h on 32 vCPUs (Intel Xeon).", "Together these used 161 vCPU-hours."]}}